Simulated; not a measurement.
{"formula": "HfNiGa4", "space_group": "Cmcm", "property": "optical response and colour of a metal", "method": {"name": "r²SCAN", "program": "dft", "known_error": "In our tests on 21 metals, its reflectance near 633 nm missed the measured one by 4 percentage points in the median, but by 19 to 28 in copper, TiN and AuAl₂, and in an earlier test by 38 in VN."}, "notes": ["The spectrum is that of independent particles, without local fields or spin–orbit coupling. The free electrons' damping isn't calculated, but taken as 0.1 eV. The transitions between bands are smeared by 0.1 eV, and their lifetimes, which would smooth peaks and dips, are left out.", "A reflectance is a flat surface's at normal incidence, and the colour is that of its mirror reflection in daylight. They and ε are means over polarisations. The film is free-standing and has that mean ε, and the sunlight is AM1.5G. The sphere is far smaller than the wavelength, and a value for a range is a mean over photon energy.", "The lowest plasmon is taken as the first energy at which ε₁ rises through zero with an ε₂ under 2, or under 5 if that zero is sharp. The strongest peak of energy loss can lie far higher. Over 8 eV ε₁ often grazes zero, so the plasmon can be many eV wide, and another zero could have counted. Its energy hasn't been tested against measurement."], "structure": {"cell": {"a": 3.911, "b": 14.631, "c": 6.512}, "sites": [["Hf", "4c", 0, 0.3811, 0.25], ["Ni", "4c", 0, 0.7251, 0.25], ["Ga", "4a", 0, 0, 0], ["Ga", "4c", 0, 0.5667, 0.25], ["Ga", "8f", 0, 0.1833, 0.0479]], "relaxed_in": "r²SCAN", "starting_structure": "a calculated one from the Alexandria database"}, "values": {"unscreened_plasma_energy_of_free_electrons_eV": 3.8, "least_unscreened_plasma_energy_over_polarisations_eV": 3.35, "polarisation_of_plasmon_and_onset": "along c", "lowest_plasmon_eV": 15.1, "interband_onset_eV": null, "reflectance_percent": {"450 nm": 59, "550 nm": 61, "633 nm": 59, "650 nm": 59}, "permittivity_at_633_nm": {"ε1": 4.1, "ε2": 32}, "interband_ε2": {"0.5 eV": 58, "0.75 eV": 54, "1 eV": 49, "1.25 eV": 41, "1.5 eV": 36, "2 eV": 32, "3 eV": 23, "5 eV": 11}, "colour_CIELAB": {"L*": 82, "a*": -1, "b*": 1, "C*": 1}, "sunlight_absorbed_by_an_opaque_piece_percent": 38, "daylight_through_a_10_nm_film_percent": 13, "width_of_hyperbolic_range_eV": 0.0, "absorption_of_a_small_sphere_in_water_um2_per_um3": {"400 to 700 nm": 9.5, "700 to 1350 nm": 3.5}, "mean_interband_ε2_from_800_to_2500_nm": 47}, "ground_state": {"method": "r²SCAN", "program": "dft", "energy_above_hull_meV_per_atom": 103, "magnetic_order": "none"}, "notes_on_the_results": {"notes": ["The free electrons' plasma energy is 3.80 eV (4.0 along a, 3.4 along b and 4.0 along c). The plasmon is given for light polarised along c, where the crystal conducts best. That polarisation's ε₁ first rises through zero at 0.62 eV, but with an ε₂ of 68 that is too damped to count as a plasmon. The lowest zero that is sharp, or has little loss, is the plasmon at 15.10 eV.", "For light polarised along c, the ε₂ of the transitions between bands is already over 1 at 0.3 eV, the lowest energy that is looked at, so no onset is given. A clear window, in which it stays under 1 just above the plasmon, is looked for only where the plasmon lies under 5 eV.", "At 633 nm, depending on the polarisation, it reflects 58% along a, 60% along b and 60% along c, a contrast of 3 points by the unrounded values.", "The absorption of a small sphere of it in water has no strong, clear peak between 0.5 and 5 eV, but rises to 49 μm² per μm³ by 5 eV. The sphere's plasmon needs ε₁ near −3.5 and a small ε₂.", "From 2.10 eV to 2.91 eV, ε₁ is negative for one polarisation and positive for another, and that is the widest of several such stretches. But to count as hyperbolic it has to be larger in size than ε₂ in both, and no such range is 0.05 eV wide. Within that stretch it comes nearest at 2.72 eV, where ε is 2.5 + 23i along a, −0.14 + 29i along b and −8.2 + 23i along c."]}, "run_times": {"this_property": ["r²SCAN single point with independent-particle optics (12 atoms, 360 k-points, 180-point k-mesh for the optics, 175 bands, k·p interpolation between the k-points): 4.0 min on 4 vCPUs (Intel Xeon)."]}}